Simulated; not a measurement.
{"formula": "Cr2Pd9In", "space_group": "P4/mmm", "property": "relaxed structure and formation energy", "method": {"name": "r²SCAN", "program": "dft", "known_error": "On magnetic metals in our tests, it missed measured formation enthalpies by 0.08 eV per atom and volumes by 2% on average. Its competing phases and elements may have used any of our builds. Put on one zero, their energies agreed within 0.13 meV per atom in nine of ten, but about one magnetic run in fifty ended in another state."}, "notes": ["A learned potential took the relaxation's first steps, and DFT finished it. No distortion of lower symmetry was looked for, except any that an order of spins or orbitals brings, so the crystal may be unstable against one.", "The hull is built from a list of measured and predicted phases of these elements, in the same method. Most of those were relaxed by a learned potential and then loosely by DFT, which in a few left the potential's cell as it was.", "In our tests the cohesive energies of 22 transition metals missed by 0.4 eV per atom on average, and a compound carries its elements' errors in proportion.", "The states at the Fermi level are averaged over about 0.1 eV.", "A label such as Pd1 counts that element's sites, in the structure's order.", "Our list of phases has no other structure of this formula, so none was compared.", "r²SCAN puts the magnetic metals Cr, Fe and Co too low in energy beside many of their compounds, so one that has been made can seem unstable, most of all where that element is among its competing phases. In our tests, the formation energies of CoSb, Co₂P, Zr₂Co, HfCo₂, FeGe, FeSi and Cr₃Si lay about 0.1 to 0.2 eV per atom above measured ones, but those of Pt's alloys with Cr or Fe (CrPt₃, FePt, FePt₃ and Fe₃Pt) lay about as far below.", "r²SCAN can give a metal moments that are too large, or that the real one lacks, and can choose the wrong order."], "values": {"formation_energy_eV_per_atom": -0.264, "energy_above_hull_meV_per_atom": 10, "cohesive_energy_eV_per_atom": 4.12, "band_gap_eV": 0.0, "states_at_fermi_level_per_eV_per_atom": 1.04, "unenhanced_sommerfeld_coefficient_mJ_per_K2_per_mol_of_atoms": 2.45, "density_g_per_cm3": 10.75, "volume_Å3_per_atom": 15.15, "magnetic_order": "antiferromagnetic", "kind_of_order_is_decided_in_this_method": true, "net_moment_μB_per_formula_unit": 0.0, "dimensions_of_bonding": 3, "is_polar": false, "nearest_neighbours_Å": {"Pd–Pd": 2.74, "Cr–Pd": 2.75, "Pd–In": 2.78}, "neighbours": {"Cr": "12 Pd (8 at 2.75 and 4 at 2.78 Å) [cuboctahedron]", "Pd1": "4 In at 2.78 Å and 8 Pd at 2.84 Å [cuboctahedron]", "Pd2": "8 Pd (4 at 2.74 and 4 at 2.78 Å) and 4 Cr at 2.75 Å [cuboctahedron]", "Pd3": "8 Pd (4 at 2.74 and 4 at 2.75 Å) and 4 Cr at 2.78 Å [cuboctahedron]", "Pd4": "2 Cr at 2.75 Å, 8 Pd (2 at 2.75, 4 at 2.78 and 2 at 2.84 Å) and 2 In at 2.84 Å [cuboctahedron]", "In": "12 Pd (4 at 2.78 and 8 at 2.84 Å) [cuboctahedron]"}, "shortest_distances_of_other_pairs_Å": {"Cr–Cr": 3.84, "In–In": 3.93, "Cr–In": 3.98}, "lowest_mixture_of_other_formulas": [{"formula": "CrPd3", "space_group": "Pm-3m", "share_of_atoms": 0.667, "formation_energy_eV_per_atom": -0.161, "structure_is_from": "the Materials Project"}, {"formula": "Pd3In", "space_group": "I4/mmm", "share_of_atoms": 0.333, "formation_energy_eV_per_atom": -0.503, "structure_is_from": "the Materials Project"}], "energy_above_that_mixture_meV_per_atom": 10}, "structure": {"cell": {"a": 3.925, "c": 11.797}, "sites": [["Cr", "2g", 0, 0, 0.3373], ["Pd", "1c", 0.5, 0.5, 0], ["Pd", "2e", 0, 0.5, 0.5], ["Pd", "2h", 0.5, 0.5, 0.3374], ["Pd", "4i", 0, 0.5, 0.174], ["In", "1a", 0, 0, 0]], "relaxed_in": "r²SCAN", "before_relaxation": {"source": "a calculated one from the Alexandria database", "space_group": "P4/mmm", "cell": {"a": 3.947, "c": 11.879}, "sites": [["Cr", "2g", 0, 0, 0.3374], ["Pd", "1c", 0.5, 0.5, 0], ["Pd", "2e", 0, 0.5, 0.5], ["Pd", "2h", 0.5, 0.5, 0.3379], ["Pd", "4i", 0, 0.5, 0.1757], ["In", "1a", 0, 0, 0]]}}, "notes_on_the_results": {"notes": ["The formation energy is relative to antiferromagnetic bcc Cr, fcc Pd (ferromagnetic in r²SCAN, unlike the real metal; the moments lower that metal by about 10 meV per Pd atom) and tetragonal In."]}, "run_times": {"relaxation_and_ground_state": ["The learned potential PET-OMat, first guess at the structure, which DFT may not use (12 atoms): 10 s on 4 vCPUs (AMD EPYC).", "r²SCAN single point, 3 runs (12 atoms, spin-polarised): from 12 s (50 k-points) to 35 s (256 k-points, light settings) on 4 vCPUs (AMD EPYC), summing to 72 s.", "r²SCAN single point, 12 runs (spin-polarised): from 14 s (24 atoms, 128 k-points, light settings) to 35 s (24 atoms, 243 k-points) on 16 vCPUs (AMD EPYC), summing to 4.3 min.", "r²SCAN relaxation (12 atoms, 196 k-points, spin-polarised, 5 steps): 16 s on 16 vCPUs (Intel Xeon).", "r²SCAN single point with band energies (24 atoms, 243 k-points, bands at 65 k-points, spin-polarised): 63 s on 16 vCPUs (AMD EPYC).", "Together these used 96 vCPU-minutes."]}}